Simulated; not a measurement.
{"formula": "ZnFe(CO3)2", "space_group": "P-1", "property": "lattice thermal conductivity", "of": {"temperature_K": 300}, "method": {"name": "the phonons' Boltzmann equation with three-phonon, four-phonon and isotope scattering but none by spins, and wave-like tunnelling between branches, on forces from r²SCAN+U", "program": "The DFT code, phono3py 4.13 and FourPhonon 1.3, with our own scripts for the force constants", "known_error": "In our test of r²SCAN near 300 K on 44 crystals that are bonded in three dimensions, it lay typically 13% above single crystals' measured values and 50% above polycrystals', and one in ten was off by a factor of 2. None of those was a metal or a magnet, or held hydrogen."}, "notes": ["Those differ slightly, which adds to the error of any difference between the runs, and can by itself fail a check.", "The crystal is taken as perfectly ordered, and any mixing of its elements on one kind of site, as in a solid solution, would usually lower the conductivity, and greatly if their masses differ widely.", "The conductivity is a mean over directions, for the perfect lattice as it is at 0 K, whether or not that survives to this temperature.", "The force constants were fitted to the forces in 70 randomly displaced supercells, with Born charges found by perturbation theory with PBEsol+U, on the crystal as relaxed in that, with a U of 3.5 eV on Fe.", "The forces are those of the antiferromagnetic state that was calculated, at 0 K. Heat that the spins carry is left out, and so is their scattering of phonons. That scattering would lower the lattice's part, above all where the spins are disordered. In our test at 300 K, MnF₂, MnO and MnTe, and NiO and Fe₂O₃ with a U, came out at 0.7 to 1.4 times their measured conductivities, but Cr₂O₃ at 3.4 times.", "The strongest bonds set the cubic forces' share, which says little of a loosely held atom.", "The carriers' medians are weighted by the heat that each mode carries, and that of the free path needn't be the product of the other two. These medians follow whichever modes still carry the heat, so more scattering can raise them.", "Branches are counted from the lowest at each wavevector.", "The phonons' mesh has 1,089 wavevectors, and a listed mode's share of the heat is that of all its equivalent wavevectors together. The modes nearest Γ also stand for the longer waves that the mesh misses, so their shares, and those of the lowest frequencies, depend on the mesh.", "Tunnelling between branches is in the conductivity, and is left out of the shares of the heat and of the medians.", "An element's sites are numbered in the order in which the structure lists them.", "The heat capacity and the diffusivity too are the vibrations' alone.", "Wavevectors q are in the reciprocal axes of the conventional cell.", "The remaining notes are on the crystal's structure and ground state.", "The crystal's structure is within 0.1 Å of space group R-3.", "In our tests on oxides, the gap in r²SCAN with a U missed measured ones by 0.5 eV on average, and was about as often too wide as too narrow.", "r²SCAN+U can choose the wrong magnetic order, or give one to a crystal that really has none.", "With a U, an order of the d orbitals can distort a crystal far more than it really does."], "values": {"conductivity_W_per_m_K": 5.5, "conductivity_by_axis_W_per_m_K": {"a": 5.7, "b": 5.8, "c": 5.3}, "principal_conductivities_W_per_m_K": [5.2, 5.4, 5.9], "isotopically_pure_conductivity_W_per_m_K": 5.5, "conductivity_in_100_nm_grains_W_per_m_K": 4.3, "conductivity_by_axis_within_one_100_nm_grain_W_per_m_K": {"a": 4.6, "b": 4.7, "c": 4.0}, "frequency_below_which_heat_is_carried_in_100_nm_grains_cm-1": {"50%": 104, "90%": 249}, "percent_of_heat_by_the_lowest_three_branches_in_100_nm_grains": 67, "lattice_thermal_diffusivity_mm2_per_s": 2.0, "isochoric_heat_capacity_MJ_per_m3_K": 2.71, "heat_carriers": {"median_free_path_nm": 15, "median_speed_km_per_s": 3.2, "median_lifetime_ps": 3.9, "percent_of_heat_capacity_that_carries_half_the_heat": 1.7}, "frequency_below_which_heat_is_carried_cm-1": {"50%": 88, "90%": 235}, "percent_of_heat_by_frequency_cm-1": {"0 to 50": 21, "50 to 100": 36, "100 to 150": 19, "150 to 200": 9, "200 to 250": 8, "250 to 300": 4, "over 300": 4}, "percent_of_heat_by_branch": {"1": 26, "2": 23, "3": 25, "4": 3, "5": 3, "6": 2, "7 to 30": 18}, "modes_that_carry_the_most_heat": [{"branch": 3, "at": "q = (0, 0, 1/9)", "equivalent_wavevectors": 2, "frequency_cm-1": 44, "speed_km_per_s": 5.9, "lifetime_ps": 46, "percent_of_heat": 4.3}, {"branch": 3, "at": "q = (1/11, 0, 0)", "equivalent_wavevectors": 2, "frequency_cm-1": 57, "speed_km_per_s": 6.9, "lifetime_ps": 12, "percent_of_heat": 1.5}, {"branch": 3, "at": "q = (−1/11, 1/11, 1/9)", "equivalent_wavevectors": 2, "frequency_cm-1": 61, "speed_km_per_s": 6.8, "lifetime_ps": 12, "percent_of_heat": 1.5}, {"branch": 2, "at": "q = (1/11, 0, −1/9)", "equivalent_wavevectors": 2, "frequency_cm-1": 28, "speed_km_per_s": 3.5, "lifetime_ps": 39, "percent_of_heat": 1.4}, {"branch": 3, "at": "q = (1/11, −1/11, 0)", "equivalent_wavevectors": 2, "frequency_cm-1": 60, "speed_km_per_s": 7.5, "lifetime_ps": 8.6, "percent_of_heat": 1.4}, {"branch": 3, "at": "q = (0, 1/11, −1/9)", "equivalent_wavevectors": 2, "frequency_cm-1": 61, "speed_km_per_s": 6.7, "lifetime_ps": 11, "percent_of_heat": 1.3}, {"branch": 2, "at": "q = (1/11, −1/11, 0)", "equivalent_wavevectors": 2, "frequency_cm-1": 31, "speed_km_per_s": 4.2, "lifetime_ps": 24, "percent_of_heat": 1.1}, {"branch": 3, "at": "q = (0, 1/11, 0)", "equivalent_wavevectors": 2, "frequency_cm-1": 59, "speed_km_per_s": 7.5, "lifetime_ps": 7.5, "percent_of_heat": 1.1}], "heat_capacity_weighted_anharmonic_linewidth_percent_of_frequency": 2.0, "cubic_forces_at_classical_thermal_displacements_percent_of_harmonic": 12, "four_phonon_percent_of_heat_carrying_phonons_scattering": 7, "tunnelling_percent_of_conductivity": 7}, "structure": {"cell": {"a": 4.652, "b": 4.683, "c": 5.722, "alpha": 90.5, "beta": 113.71, "gamma": 119.7}, "sites": [["Zn", "1a", 0, 0, 0], ["Fe", "1g", 0, 0.5, 0.5], ["C", "2i", 0.4957, 0.7489, 0.245], ["O", "2i", 0.2233, 0.474, 0.2472], ["O", "2i", 0.2267, 0.2481, 0.7546], ["O", "2i", 0.4904, 0.0206, 0.2451]], "relaxed_in": "r²SCAN+U (U = 2.5 eV on Fe)", "starting_structure": "a calculated one, made by putting other elements into a structure from the Materials Project or the Crystallography Open Database and relaxing it with the learned potential PET-OMat"}, "ground_state": {"method": "r²SCAN+U", "program": "dft", "energy_above_hull_meV_per_atom": 0, "magnetic_order": "antiferromagnetic"}, "notes_on_the_results": {"notes": ["The direction of the lowest principal value lies 26° from the normal to a and b.", "The conductivity would be 8% higher without four-phonon scattering, and 2% higher in the relaxation-time approximation.", "Our own correction for the longest sound waves, which phono3py's mesh samples poorly, gives 11% of the conductivity.", "The grains' walls are taken to scatter every phonon. The conductivity in grains includes 0.37 W/(m K) of tunnelling, which was calculated again with the walls' scattering added to the modes' widths. The values by axis within one grain include tunnelling.", "Tunnelling isn't calculated again for the mean values without four-phonon scattering and with one isotope of each element, but is held at 0.36 W/(m K).", "By the fitted force constants, the lowest optical mode at Γ is 164 cm⁻¹, with 42% of its kinetic energy on O (22% on O3 and 16% on O2), 40% on Zn and 13% on Fe; and the lowest mode of the waves that double the cell, at q = (0, 0, 1/2), is 93 cm⁻¹, with 53% of its kinetic energy on Zn and 37% on O (13% on O3 and 13% on O2). A mode can be low because its atoms are heavy, so these shares needn't show which atom is held most loosely.", "A separate calculation of its harmonic spectrum, by frozen waves, found no imaginary mode at its own wavevectors.", "The remaining notes are on the crystal's structure and ground state.", "The crystal's relaxation began in space group R-3 with 10 atoms in the primitive cell, and didn't keep that symmetry."]}, "run_times": {"this_property": ["Drawing of randomly displaced supercells: 3 s on 4 vCPUs (AMD EPYC).", "r²SCAN+U single point, 59 runs (spin-polarised): from 30 s (60 atoms, 2×2×2 k-mesh) to 5.9 min (100 atoms, 2×2×2 k-mesh) on 16 vCPUs, summing to 2.5 h.", "r²SCAN+U single point, with its SCF unconverged, 4 runs (100 atoms, 2×2×2 k-mesh, spin-polarised): 11 to 14 min each on 16 vCPUs (AMD EPYC), summing to 52 min.", "r²SCAN+U single point, 4 runs (100 atoms, 2×2×2 k-mesh, spin-polarised): 16 to 35 min each on 32 vCPUs (AMD EPYC), summing to 98 min.", "r²SCAN+U single point, 11 runs (spin-polarised): from 17 min (100 atoms, 4 k-points) to 44 min (80 atoms, 2×2×2 k-mesh) on 16 vCPUs (AMD EPYC), summing to 5.2 h.", "PBEsol+U single point, 4 runs (20 atoms, spin-polarised): from 10 s (32 k-points, light settings) to 30 s (54 k-points) on 4 vCPUs (AMD EPYC), summing to 72 s.", "PBEsol+U single point (20 atoms, 224 k-points, spin-polarised): 19 s on 16 vCPUs (AMD EPYC).", "PBEsol+U search for the lowest filling of the orbitals, 2 runs (20 atoms, 18 k-points, spin-polarised, light settings): 6 to 32 s each on 4 vCPUs (AMD EPYC).", "PBEsol+U relaxation (20 atoms, 54 k-points, spin-polarised, 6 steps): 15 s on 16 vCPUs (AMD EPYC).", "PBEsol+U single point with band energies, 3 runs (20 atoms, 224 k-points, spin-polarised): from 18 s (bands at 15 k-points) to 40 s (bands at 200 k-points) on 16 vCPUs (AMD EPYC), summing to 79 s.", "PBEsol+U DFPT permittivity and Born charges with their ground state (20 atoms, 54 k-points, spin-polarised): 1.7 min on 16 vCPUs (AMD EPYC).", "phono3py and FourPhonon, phonon Boltzmann transport with three-phonon scattering and randomly sampled four-phonon processes, after a fit of force constants to given forces (10 atoms, 1,089 three-phonon q-points): 11 min on 16 vCPUs (AMD EPYC).", "Together these used 193 vCPU-hours."]}}